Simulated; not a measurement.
{"formula": "ScZrSnC", "space_group": "P6_3mc", "property": "electric field gradients and quadrupole couplings", "method": {"name": "r²SCAN", "program": "dft", "known_error": "In our tests on 74 crystals, 83 quadrupole couplings of various elements lay typically 10% from the measured ones, and within 25% four times in five, though small ones can be far off."}, "notes": ["The gradients are for atoms at rest. Vzz is the tensor's principal value of largest size. A coupling is the size of eQVzz/h, for the isotope's tabulated quadrupole moment Q (Stone, IAEA, INDC(NDS)-0833, 2021).", "Spin–orbit coupling is left out, which can move the gradients at and beside Sn. In our tests it moved some heavy elements' by next to nothing, and Bi's in Bi₂Se₃ by over half.", "The remaining notes are on the crystal's structure and ground state.", "r²SCAN puts grey tin, the reference for Sn, about 0.1 eV per atom too far below white tin, the metal (against the real difference in Mehl et al., arXiv:2010.07168). So a metal's formation energy can be about 0.1 eV too high for each Sn atom, as our fit to measured intermetallics also finds, with a wide scatter. That changes its energy above the hull only where elemental Sn is a competing phase."], "caution": "Some of these results are doubtful; see the notes after them.", "structure": {"cell": {"a": 3.375, "c": 14.7}, "sites": [["Sc", "2b", "1/3", "2/3", 0], ["Zr", "2b", "1/3", "2/3", 0.333], ["Sn", "2b", "1/3", "2/3", 0.6677], ["C", "2a", 0, 0, 0.4158]], "relaxed_in": "r²SCAN", "starting_structure": "a calculated one from the Open Quantum Materials Database"}, "values": {"sites": {"Sc": {"Vzz_1e21_V_per_m2": 1.38, "asymmetry": 0.0, "Vzz_axis": "along c", "isotope": "45Sc", "quadrupole_coupling_size_MHz": 7.33, "highest_NQR_line_MHz": 1.57}, "Zr": {"Vzz_1e21_V_per_m2": 3.61, "asymmetry": 0.0, "isotope": "91Zr", "quadrupole_coupling_size_MHz": 15.4, "highest_NQR_line_MHz": 4.61}, "Sn": {"Vzz_1e21_V_per_m2": -34.9, "asymmetry": 0.0}, "C": {"Vzz_1e21_V_per_m2": 0.33, "asymmetry": 0.0}}}, "ground_state": {"method": "r²SCAN", "program": "dft", "energy_above_hull_meV_per_atom": 7, "magnetic_order": "none"}, "notes_on_the_results": {"notes": ["At Zr, Sn and C, a coarser mesh of k-points may change the gradient by up to a quarter, or by 0.04 × 10²¹ V/m² where it is small."]}, "run_times": {"this_property": ["r²SCAN single point with electric field gradients (8 atoms, 3,456 k-points): 17 s on 16 vCPUs (AMD EPYC).", "r²SCAN single point with electric field gradients (8 atoms, 1,805 k-points): 26 s on 4 vCPUs (AMD EPYC).", "Together these used 6.3 vCPU-minutes."]}}